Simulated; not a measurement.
{"formula": "NaZnVO4", "space_group": "I-4", "property": "relaxed structure and formation energy", "method": {"name": "r²SCAN", "program": "dft", "known_error": "On oxides and halides in our tests, it missed measured formation enthalpies by 0.07 eV per atom and volumes by 1% on average. Its competing phases and elements may have used any of our builds. Put on one zero, their energies agreed within 0.13 meV per atom in nine of ten, but about one magnetic run in fifty ended in another state."}, "notes": ["A learned potential took the relaxation's first steps, and DFT finished it. No distortion of lower symmetry was looked for, except any that an order of spins or orbitals brings, so the crystal may be unstable against one.", "The hull is built from a list of measured and predicted phases of these elements, in the same method. Most of those were relaxed by a learned potential and then loosely by DFT, which in a few left the potential's cell as it was.", "In our tests the cohesive energies of 22 transition metals missed by 0.4 eV per atom on average, and a compound carries its elements' errors in proportion.", "The formation energy is relative to bcc Na, hcp Zn, bcc V and O₂ molecules.", "In a chromate or an alkali metal's vanadate, the gap in r²SCAN can be too wide, as four were by 15 to 23% in our tests."], "values": {"formation_energy_eV_per_atom": -2.235, "energy_above_hull_meV_per_atom": 20, "cohesive_energy_eV_per_atom": 4.89, "band_gap_eV": 3.56, "gap_is_direct": false, "least_direct_gap_eV": 3.78, "density_g_per_cm3": 3.17, "volume_Å3_per_atom": 15.21, "magnetic_order": "none", "dimensions_of_bonding": 3, "is_polar": false, "nearest_neighbours_Å": {"V–O": 1.71, "Zn–O": 1.94, "Na–O": 2.34}, "neighbours": {"Na": "4 O at 2.34 Å [NaO₄, with angles of 101 and 128°]", "Zn": "4 O at 1.94 Å [ZnO₄ tetrahedron, angles 106 to 116°]", "V": "4 O at 1.71 Å [VO₄ tetrahedron]", "O": "1 V at 1.71 Å, 1 Zn at 1.94 Å (V–O–Zn 127°) and 1 Na at 2.34 Å"}, "shortest_distances_of_other_pairs_Å": {"Na–V": 3.26, "Zn–V": 3.26, "Na–Zn": 3.65}, "lowest_mixture_of_other_formulas": [{"formula": "NaVO3", "space_group": "C2/c", "share_of_atoms": 0.714, "formation_energy_eV_per_atom": -2.502, "structure_is_from": "the Materials Project"}, {"formula": "ZnO", "space_group": "P6_3mc", "share_of_atoms": 0.286, "formation_energy_eV_per_atom": -1.636, "structure_is_from": "the Materials Project"}], "energy_above_that_mixture_meV_per_atom": 20}, "structure": {"cell": {"a": 5.162, "c": 7.99}, "sites": [["Na", "2a", 0, 0, 0], ["Zn", "2b", 0, 0, 0.5], ["V", "2c", 0, 0.5, 0.25], ["O", "8g", 0.1579, 0.278, 0.372]], "relaxed_in": "r²SCAN", "before_relaxation": {"source": "a calculated one from the Alexandria database", "space_group": "I-4", "cell": {"a": 5.246, "c": 8.172}, "sites": [["Na", "2a", 0, 0, 0], ["Zn", "2b", 0, 0, 0.5], ["V", "2c", 0, 0.5, 0.25], ["O", "8g", 0.1575, 0.2775, 0.3722]]}}, "notes_on_the_results": {"notes": ["Through its 4 O, Na shares corners with 4 Zn and 4 V. Through its 4 O, Zn shares corners with 4 Na and 4 V. Through its 4 O, V shares corners with 4 Na and 4 Zn.", "Another structure of this formula, one from the Materials Project in space group P6_3, lies 15 meV per atom below the crystal. That structure has a formation energy of −2.250 eV per atom and 14.0 Å³ per atom, and is listed with 168 atoms in its primitive cell. On its own mesh of k-points, that structure's gap is 3.7 eV in r²SCAN.", "No moments survive from a start with parallel spins.", "The band gap is indirect, from the zone-boundary point k = (0.5, 0.5, 0) to the zone-boundary point k = (0, 0, 1). The least direct gap lies at the zone-boundary point k = (0, 0, 1). Here k is in the reciprocal axes of the conventional cell."]}, "run_times": {"relaxation_and_ground_state": ["The learned potential PET-OMat, first guess at the structure, which DFT may not use (7 atoms): 12 s on 4 vCPUs (Intel Xeon).", "r²SCAN single point, 2 runs (7 atoms): 11 s (75 k-points, spin-polarised) and 12 s (7×7×7 k-mesh) on 4 vCPUs (Intel Xeon).", "r²SCAN relaxation (7 atoms, 75 k-points, 6 steps): 11 s on 4 vCPUs (Intel Xeon).", "r²SCAN single point with band energies, 2 runs (7 atoms, 5×5×5 k-mesh): 7 s (bands at 8 k-points) and 13 s (bands at 80 k-points) on 4 vCPUs (Intel Xeon).", "Together these used 4.4 vCPU-minutes."]}}